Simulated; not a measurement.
{"material": "amorphous Ta₀.₉Y₀.₁O₂.₄ on GaN", "family": "amorphous insulators on GaN and silicon carbide", "design": {"channel": "GaN", "host": "Ta", "guest": "Y", "share": 0.1, "nitrogen": 0}, "what": "one periodic stack of amorphous Ta₀.₉Y₀.₁O₂.₄ and GaN(0001), with two interfaces", "formula": "Ga120Ta27Y3H18N120O81", "method": "Quenched from the melt with the learned potential PET-MAD, and partly relaxed in r²SCAN with the channel's inner planes held. The barriers use this stack's line-up, HSE06 edges for the channel, and dielectric-dependent PBE0 edges for the vibrating glass. The channel is two mirrored halves, whose backs are capped with hydrogen and face each other across a gap.", "check_against_measurements": {"summary": "Barriers for holes were compared with 18 photoemission values from three groups, mostly of simple oxides on GaN. A change of insulator within one group's values was 0.63 eV off, against 1.03 eV for predicting no change, but among the metal oxides alone it was hardly better than predicting no change. Barriers for electrons failed the same check (1.6 eV off, no better than no change), and oxynitrides, the interface's own dipole and the other properties are unchecked.", "properties": {"barrier for holes": {"bar": "missed, with an error in a change of 0.63 eV, where 0.5 was allowed and predicting no change gives 1.03", "least_change_taken_as_resolved": "0.65 eV"}}, "failed": {"barrier for electrons": "an error in a change of 1.63 eV, against a bar of 0.50 and 1.60 for predicting no change"}}, "known_limit": "Against 12 measured cases on GaN and SiC, ten of this method's conduction edges were within about 0.8 eV, as often high as low. MgO's was about 3 eV too low, and that of an oxide of Al and Ti 1.5 eV too high. So a change in the barrier for electrons between insulators was no better than predicting none.", "caveats": ["By our own rule, a cell is partly crystallised if its cations' strongest Bragg peak is over half a perfect crystal's. Glassy ones have 0.15 to 0.4 of it, and some lie between.", "The hybrid's gaps of these glasses can miss those of real films by about 2 eV either way. Silica's is 9.9 eV against a measured 8.9 (Afanas'ev and Stesmans, 2000), and MgO's barriers on GaN are 2.3 eV for holes and 0.1 for electrons, against a measured 1.2 and 2.8 (Supardan and colleagues, 2019)."], "against_photoemission": "This very pair wasn't compared. In the check's Ta₂O₅ on GaN, the insulator's conduction edge over the channel's valence edge is 0.78 eV above one group's measured value, and the barrier for holes is 0.44 eV above one group's measured value. This design may miss by another amount.", "quench_ps": 13.8, "partly_crystallised": false, "strongest_bragg_peak_of_the_cations": 0.411, "barriers_ev": {"electrons": 1.193, "holes": 1.221}, "r2scan_gap_at_one_k_point_ev": 2.43, "largest_force_left_ev_angstrom": 0.065, "structure_from_learned_potential": {"lattice_angstrom": [[9.567, 5.524, 0.0], [-9.567, 5.524, 0.0], [0.0, 0.0, 46.307]], "sites_fractional": [["Ga", 0.0041, 0.5048, 0.6031], ["Ga", 0.1609, 0.8331, 0.6054], ["Ga", 0.9931, 0.0036, 0.607], ["Ga", 0.1625, 0.3353, 0.6056], ["Ga", 0.3352, 0.6724, 0.6049], ["Ga", 0.3298, 0.1714, 0.607], ["Ga", 0.4988, 0.4992, 0.6045], ["Ga", 0.6658, 0.8331, 0.6041], ["Ga", 0.4942, 0.0015, 0.607], ["Ga", 0.6638, 0.3344, 0.6063], ["Ga", 0.8333, 0.6674, 0.606], ["Ga", 0.832, 0.1721, 0.605], ["N", 0.1699, 0.672, 0.5906], ["N", 0.3272, 0.0022, 0.5927], ["N", 0.1626, 0.1678, 0.5928], ["N", 0.3323, 0.502, 0.5924], ["N", 0.5026, 0.8403, 0.5917], ["N", 0.4978, 0.3338, 0.5915], ["N", 0.6653, 0.6658, 0.5914], ["N", 0.8284, 0.0032, 0.5915], ["N", 0.6627, 0.1672, 0.5924], ["N", 0.8323, 0.5004, 0.5924], ["N", 0.9945, 0.8374, 0.5923], ["N", 0.9983, 0.3348, 0.5907], ["Ga", 0.1676, 0.6678, 0.5491], ["Ga", 0.3326, 0.0005, 0.5504], ["Ga", 0.1663, 0.1664, 0.5504], ["Ga", 0.3331, 0.5002, 0.5499], ["Ga", 0.5007, 0.835, 0.5497], ["Ga", 0.4996, 0.3329, 0.5498], ["Ga", 0.6667, 0.6664, 0.5495], ["Ga", 0.8331, 0.0006, 0.5497], ["Ga", 0.6659, 0.1664, 0.5502], ["Ga", 0.8325, 0.4998, 0.5499], ["Ga", 0.9991, 0.8342, 0.5501], ["Ga", 0.9999, 0.333, 0.5492], ["N", 0.0, 0.5, 0.536], ["N", 0.1667, 0.8333, 0.536], ["N", 0.0, 0.0, 0.536], ["N", 0.1667, 0.3333, 0.536], ["N", 0.3333, 0.6667, 0.536], ["N", 0.3333, 0.1667, 0.536], ["N", 0.5, 0.5, 0.536], ["N", 0.6667, 0.8333, 0.536], ["N", 0.5, 0.0, 0.536], ["N", 0.6667, 0.3333, 0.536], ["N", 0.8333, 0.6667, 0.536], ["N", 0.8333, 0.1667, 0.536], ["Ga", 0.0, 0.5, 0.4937], ["Ga", 0.1667, 0.8333, 0.4937], ["Ga", 0.0, 0.0, 0.4937], ["Ga", 0.1667, 0.3333, 0.4937], ["Ga", 0.3333, 0.6667, 0.4937], ["Ga", 0.3333, 0.1667, 0.4937], ["Ga", 0.5, 0.5, 0.4937], ["Ga", 0.6667, 0.8333, 0.4937], ["Ga", 0.5, 0.0, 0.4937], ["Ga", 0.6667, 0.3333, 0.4937], ["Ga", 0.8333, 0.6667, 0.4937], ["Ga", 0.8333, 0.1667, 0.4937], ["N", 0.1667, 0.6667, 0.4799], ["N", 0.3333, 1.0, 0.4799], ["N", 0.1667, 0.1667, 0.4799], ["N", 0.3333, 0.5, 0.4799], ["N", 0.5, 0.8333, 0.4799], ["N", 0.5, 0.3333, 0.4799], ["N", 0.6667, 0.6667, 0.4799], ["N", 0.8333, 1.0, 0.4799], ["N", 0.6667, 0.1667, 0.4799], ["N", 0.8333, 0.5, 0.4799], ["N", 0.0, 0.8333, 0.4799], ["N", 1.0, 0.3333, 0.4799], ["Ga", 0.1667, 0.6667, 0.4376], ["Ga", 0.3333, 1.0, 0.4376], ["Ga", 0.1667, 0.1667, 0.4376], ["Ga", 0.3333, 0.5, 0.4376], ["Ga", 0.5, 0.8333, 0.4376], ["Ga", 0.5, 0.3333, 0.4376], ["Ga", 0.6667, 0.6667, 0.4376], ["Ga", 0.8333, 1.0, 0.4376], ["Ga", 0.6667, 0.1667, 0.4376], ["Ga", 0.8333, 0.5, 0.4376], ["Ga", 0.0, 0.8333, 0.4376], ["Ga", 1.0, 0.3333, 0.4376], ["N", 0.0, 0.5, 0.4238], ["N", 0.1667, 0.8333, 0.4238], ["N", 0.0, 0.0, 0.4238], ["N", 0.1667, 0.3333, 0.4238], ["N", 0.3333, 0.6667, 0.4238], ["N", 0.3333, 0.1667, 0.4238], ["N", 0.5, 0.5, 0.4238], ["N", 0.6667, 0.8333, 0.4238], ["N", 0.5, 0.0, 0.4238], ["N", 0.6667, 0.3333, 0.4238], ["N", 0.8333, 0.6667, 0.4238], ["N", 0.8333, 0.1667, 0.4238], ["Ga", 0.0, 0.5, 0.3816], ["Ga", 0.1667, 0.8333, 0.3816], ["Ga", 0.0, 0.0, 0.3816], ["Ga", 0.1667, 0.3333, 0.3816], ["Ga", 0.3333, 0.6667, 0.3816], ["Ga", 0.3333, 0.1667, 0.3816], ["Ga", 0.5, 0.5, 0.3816], ["Ga", 0.6667, 0.8333, 0.3816], ["Ga", 0.5, 0.0, 0.3816], ["Ga", 0.6667, 0.3333, 0.3816], ["Ga", 0.8333, 0.6667, 0.3816], ["Ga", 0.8333, 0.1667, 0.3816], ["N", 0.1667, 0.6667, 0.3677], ["N", 0.3333, 1.0, 0.3677], ["N", 0.1667, 0.1667, 0.3677], ["N", 0.3333, 0.5, 0.3677], ["N", 0.5, 0.8333, 0.3677], ["N", 0.5, 0.3333, 0.3677], ["N", 0.6667, 0.6667, 0.3677], ["N", 0.8333, 1.0, 0.3677], ["N", 0.6667, 0.1667, 0.3677], ["N", 0.8333, 0.5, 0.3677], ["N", 0.0, 0.8333, 0.3677], ["N", 1.0, 0.3333, 0.3677], ["H", 0.3333, 1.0, 0.3457], ["H", 0.1667, 0.1667, 0.3457], ["H", 0.3333, 0.5, 0.3457], ["H", 0.5, 0.8333, 0.3457], ["H", 0.6667, 0.6667, 0.3457], ["H", 0.6667, 0.1667, 0.3457], ["H", 0.8333, 0.5, 0.3457], ["H", 0.0, 0.8333, 0.3457], ["H", 1.0, 0.3333, 0.3457], ["Ga", 0.9983, 0.5012, 0.9992], ["Ga", 0.1663, 0.8338, 0.0011], ["Ga", 0.0006, 0.0007, 0.0015], ["Ga", 0.1715, 0.3323, 0.9984], ["Ga", 0.3312, 0.6662, 0.0022], ["Ga", 0.3325, 0.1665, 0.9984], ["Ga", 0.5004, 0.5045, 0.9988], ["Ga", 0.6655, 0.8357, 0.0022], ["Ga", 0.5025, 0.0068, 0.9992], ["Ga", 0.6707, 0.3392, 0.9985], ["Ga", 0.8355, 0.6696, 0.0028], ["Ga", 0.8395, 0.1718, 0.003], ["N", 0.1638, 0.6659, 0.014], ["N", 0.3354, 0.0015, 0.0132], ["N", 0.168, 0.1663, 0.0142], ["N", 0.3348, 0.4994, 0.014], ["N", 0.498, 0.8376, 0.014], ["N", 0.5001, 0.3367, 0.0122], ["N", 0.6656, 0.6686, 0.0141], ["N", 0.8339, 0.0005, 0.0151], ["N", 0.6693, 0.1715, 0.0139], ["N", 0.8343, 0.5023, 0.0146], ["N", 0.001, 0.835, 0.0155], ["N", 0.0078, 0.339, 0.0133], ["Ga", 0.1656, 0.6662, 0.0561], ["Ga", 0.334, 0.0007, 0.0556], ["Ga", 0.1674, 0.167, 0.0559], ["Ga", 0.3336, 0.4989, 0.0559], ["Ga", 0.4995, 0.8345, 0.0562], ["Ga", 0.5, 0.3338, 0.0549], ["Ga", 0.6658, 0.6662, 0.0563], ["Ga", 0.8339, 0.9998, 0.0568], ["Ga", 0.6665, 0.1675, 0.056], ["Ga", 0.8334, 0.4995, 0.0562], ["Ga", 0.0004, 0.8338, 0.0568], ["Ga", 0.0025, 0.3351, 0.0558], ["N", 0.0, 0.5, 0.0699], ["N", 0.1667, 0.8333, 0.0699], ["N", 0.0, 0.0, 0.0699], ["N", 0.1667, 0.3333, 0.0699], ["N", 0.3333, 0.6667, 0.0699], ["N", 0.3333, 0.1667, 0.0699], ["N", 0.5, 0.5, 0.0699], ["N", 0.6667, 0.8333, 0.0699], ["N", 0.5, 0.0, 0.0699], ["N", 0.6667, 0.3333, 0.0699], ["N", 0.8333, 0.6667, 0.0699], ["N", 0.8333, 0.1667, 0.0699], ["Ga", 0.0, 0.5, 0.1122], ["Ga", 0.1667, 0.8333, 0.1122], ["Ga", 0.0, 0.0, 0.1122], ["Ga", 0.1667, 0.3333, 0.1122], ["Ga", 0.3333, 0.6667, 0.1122], ["Ga", 0.3333, 0.1667, 0.1122], ["Ga", 0.5, 0.5, 0.1122], ["Ga", 0.6667, 0.8333, 0.1122], ["Ga", 0.5, 0.0, 0.1122], ["Ga", 0.6667, 0.3333, 0.1122], ["Ga", 0.8333, 0.6667, 0.1122], ["Ga", 0.8333, 0.1667, 0.1122], ["N", 0.1667, 0.6667, 0.126], ["N", 0.3333, 1.0, 0.126], ["N", 0.1667, 0.1667, 0.126], ["N", 0.3333, 0.5, 0.126], ["N", 0.5, 0.8333, 0.126], ["N", 0.5, 0.3333, 0.126], ["N", 0.6667, 0.6667, 0.126], ["N", 0.8333, 1.0, 0.126], ["N", 0.6667, 0.1667, 0.126], ["N", 0.8333, 0.5, 0.126], ["N", 0.0, 0.8333, 0.126], ["N", 1.0, 0.3333, 0.126], ["Ga", 0.1667, 0.6667, 0.1683], ["Ga", 0.3333, 1.0, 0.1683], ["Ga", 0.1667, 0.1667, 0.1683], ["Ga", 0.3333, 0.5, 0.1683], ["Ga", 0.5, 0.8333, 0.1683], ["Ga", 0.5, 0.3333, 0.1683], ["Ga", 0.6667, 0.6667, 0.1683], ["Ga", 0.8333, 1.0, 0.1683], ["Ga", 0.6667, 0.1667, 0.1683], ["Ga", 0.8333, 0.5, 0.1683], ["Ga", 0.0, 0.8333, 0.1683], ["Ga", 1.0, 0.3333, 0.1683], ["N", 0.0, 0.5, 0.1821], ["N", 0.1667, 0.8333, 0.1821], ["N", 0.0, 0.0, 0.1821], ["N", 0.1667, 0.3333, 0.1821], ["N", 0.3333, 0.6667, 0.1821], ["N", 0.3333, 0.1667, 0.1821], ["N", 0.5, 0.5, 0.1821], ["N", 0.6667, 0.8333, 0.1821], ["N", 0.5, 0.0, 0.1821], ["N", 0.6667, 0.3333, 0.1821], ["N", 0.8333, 0.6667, 0.1821], ["N", 0.8333, 0.1667, 0.1821], ["Ga", 0.0, 0.5, 0.2243], ["Ga", 0.1667, 0.8333, 0.2243], ["Ga", 0.0, 0.0, 0.2243], ["Ga", 0.1667, 0.3333, 0.2243], ["Ga", 0.3333, 0.6667, 0.2243], ["Ga", 0.3333, 0.1667, 0.2243], ["Ga", 0.5, 0.5, 0.2243], ["Ga", 0.6667, 0.8333, 0.2243], ["Ga", 0.5, 0.0, 0.2243], ["Ga", 0.6667, 0.3333, 0.2243], ["Ga", 0.8333, 0.6667, 0.2243], ["Ga", 0.8333, 0.1667, 0.2243], ["N", 0.1667, 0.6667, 0.2382], ["N", 0.3333, 1.0, 0.2382], ["N", 0.1667, 0.1667, 0.2382], ["N", 0.3333, 0.5, 0.2382], ["N", 0.5, 0.8333, 0.2382], ["N", 0.5, 0.3333, 0.2382], ["N", 0.6667, 0.6667, 0.2382], ["N", 0.8333, 1.0, 0.2382], ["N", 0.6667, 0.1667, 0.2382], ["N", 0.8333, 0.5, 0.2382], ["N", 0.0, 0.8333, 0.2382], ["N", 1.0, 0.3333, 0.2382], ["H", 0.3333, 1.0, 0.2602], ["H", 0.1667, 0.1667, 0.2602], ["H", 0.3333, 0.5, 0.2602], ["H", 0.5, 0.8333, 0.2602], ["H", 0.6667, 0.6667, 0.2602], ["H", 0.6667, 0.1667, 0.2602], ["H", 0.8333, 0.5, 0.2602], ["H", 0.0, 0.8333, 0.2602], ["H", 1.0, 0.3333, 0.2602], ["O", 0.8453, 0.6585, 0.7548], ["Ta", 0.6938, 0.0227, 0.9445], ["O", 0.6143, 0.5503, 0.7999], ["O", 0.1555, 0.3472, 0.6454], ["O", 0.8199, 0.4899, 0.8051], ["Ta", 0.5723, 0.6819, 0.8143], ["O", 0.5953, 0.1775, 0.701], ["O", 0.1441, 0.0042, 0.9153], ["Ta", 0.1303, 0.3898, 0.8809], ["O", 0.2936, 0.4979, 0.9075], ["O", 0.8799, 0.5099, 0.8714], ["O", 0.9879, 0.7394, 0.6999], ["Y", 0.3252, 0.3745, 0.6772], ["O", 0.8174, 0.8873, 0.7535], ["Ta", 0.7882, 0.0084, 0.7757], ["O", 0.7036, 0.4839, 0.914], ["O", 0.7207, 0.2625, 0.8389], ["Ta", 0.7552, 0.845, 0.8788], ["Ta", 0.0193, 0.7164, 0.873], ["O", 0.1565, 0.4056, 0.6975], ["O", 0.9573, 0.0229, 0.6451], ["O", 0.5142, 0.5047, 0.6455], ["O", 0.4141, 0.7924, 0.9147], ["Ta", 0.6661, 0.6549, 0.6655], ["O", 0.0798, 0.4585, 0.7471], ["O", 0.6942, 0.8169, 0.6444], ["Ta", 0.884, 0.426, 0.836], ["O", 0.9581, 0.3077, 0.8559], ["O", 0.554, 0.4289, 0.7483], ["O", 0.9196, 0.8045, 0.8668], ["O", 0.8524, 0.0075, 0.8604], ["Ta", 0.8791, 0.7896, 0.7239], ["O", 0.3558, 0.8459, 0.8383], ["Ta", 0.6927, 0.6236, 0.9332], ["O", 0.8345, 0.6893, 0.9627], ["O", 0.8942, 0.1675, 0.7515], ["Y", 0.7413, 0.1272, 0.8716], ["O", 0.6782, 0.3602, 0.9596], ["O", 0.2903, 0.0257, 0.691], ["O", 0.4203, 0.8127, 0.7224], ["Ta", 0.0228, 0.8562, 0.9383], ["O", 0.8462, 0.901, 0.696], ["Ta", 0.4837, 0.1697, 0.6671], ["O", 0.9775, 0.6693, 0.915], ["Y", 0.5253, 0.2203, 0.9283], ["O", 0.1078, 0.7843, 0.6427], ["O", 0.8353, 0.8059, 0.9165], ["O", 0.381, 0.7163, 0.6427], ["Ta", 0.2356, 0.0748, 0.7235], ["O", 0.7427, 0.9875, 0.9088], ["O", 0.9595, 0.4814, 0.9601], ["O", 0.5242, 0.5554, 0.9575], ["O", 0.6209, 0.9391, 0.6789], ["O", 0.5035, 0.0671, 0.8893], ["O", 0.0083, 0.9899, 0.962], ["Ta", 0.0574, 0.659, 0.6733], ["O", 0.8073, 0.641, 0.6461], ["O", 0.3913, 0.1247, 0.7488], ["Ta", 0.0825, 0.2972, 0.8117], ["O", 0.3829, 0.2924, 0.912], ["O", 0.4661, 0.3068, 0.6978], ["O", 0.3817, 0.6157, 0.8204], ["O", 0.3366, 0.155, 0.959], ["O", 0.4627, 0.0137, 0.6461], ["Ta", 0.4106, 0.882, 0.8795], ["Ta", 0.4137, 0.6351, 0.9309], ["O", 0.2807, 0.743, 0.7839], ["O", 0.7486, 0.2512, 0.9147], ["O", 0.0581, 0.4559, 0.8105], ["O", 0.0202, 0.4341, 0.9067], ["O", 0.1918, 0.3238, 0.8439], ["O", 0.2059, 0.5728, 0.8612], ["O", 0.1384, 0.8244, 0.9621], ["Ta", 0.5564, 0.2702, 0.7314], ["O", 0.2097, 0.8312, 0.8827], ["Ta", 0.2361, 0.6691, 0.8242], ["O", 0.9252, 0.1807, 0.6952], ["Ta", 0.0731, 0.3051, 0.7371], ["O", 0.6072, 0.9886, 0.7684], ["O", 0.715, 0.3363, 0.7559], ["Ta", 0.7158, 0.4995, 0.7733], ["O", 0.5379, 0.0403, 0.958], ["O", 0.5092, 0.696, 0.7701], ["O", 0.5873, 0.6819, 0.9087], ["O", 0.0304, 0.5075, 0.6422], ["Ta", 0.4375, 0.7758, 0.6803], ["Ta", 0.8739, 0.4475, 0.9248], ["O", 0.6307, 0.3039, 0.6453], ["O", 0.0696, 0.9331, 0.7377], ["Ta", 0.0065, 0.3531, 0.6702], ["O", 0.6974, 0.8708, 0.8068], ["O", 0.2007, 0.2216, 0.7175], ["O", 0.5789, 0.8859, 0.8674], ["O", 0.8481, 0.193, 0.6456], ["O", 0.7155, 0.6363, 0.7032], ["O", 0.2029, 0.3115, 0.9602], ["O", 0.0623, 0.6725, 0.8344], ["O", 0.9492, 0.4641, 0.6903], ["O", 0.6486, 0.6974, 0.8515], ["O", 0.6497, 0.8533, 0.9621], ["Ta", 0.2179, 0.1993, 0.9308], ["Ta", 0.8216, 0.0199, 0.6702], ["O", 0.8481, 0.154, 0.9635], ["O", 0.9164, 0.1272, 0.8064], ["O", 0.3441, 0.2059, 0.6467], ["O", 0.3197, 0.6379, 0.9635], ["O", 0.106, 0.2318, 0.9021], ["Ta", 0.4442, 0.8111, 0.7613], ["O", 0.4777, 0.634, 0.6874], ["O", 0.1608, 0.2993, 0.7756], ["O", 0.2319, 0.7106, 0.6862]]}, "structure_after_r2scan": {"lattice_angstrom": [[9.567, 5.524, 0.0], [-9.567, 5.524, 0.0], [0.0, 0.0, 46.307]], "sites_fractional": [["Ga", 0.007, 0.5034, 0.6033], ["Ga", 0.1633, 0.8317, 0.6054], ["Ga", 0.9959, 0.0023, 0.6071], ["Ga", 0.1658, 0.335, 0.6056], ["Ga", 0.3375, 0.6713, 0.6054], ["Ga", 0.3326, 0.1711, 0.6069], ["Ga", 0.5028, 0.5002, 0.6054], ["Ga", 0.6677, 0.8325, 0.6041], ["Ga", 0.4963, 0.0005, 0.6063], ["Ga", 0.6657, 0.3333, 0.6062], ["Ga", 0.835, 0.667, 0.6058], ["Ga", 0.8338, 0.1702, 0.6053], ["N", 0.1724, 0.6707, 0.5906], ["N", 0.3292, 0.0017, 0.5927], ["N", 0.1649, 0.167, 0.5929], ["N", 0.3355, 0.5017, 0.5926], ["N", 0.504, 0.839, 0.5917], ["N", 0.5005, 0.3343, 0.5916], ["N", 0.6677, 0.6658, 0.5913], ["N", 0.8317, 0.0027, 0.5916], ["N", 0.6655, 0.1666, 0.5924], ["N", 0.8351, 0.4997, 0.5927], ["N", 0.9974, 0.8366, 0.5924], ["N", 0.0002, 0.3331, 0.5909], ["Ga", 0.1681, 0.6677, 0.5492], ["Ga", 0.3327, 0.0004, 0.5503], ["Ga", 0.1665, 0.1663, 0.5504], ["Ga", 0.3337, 0.5003, 0.5501], ["Ga", 0.5007, 0.8347, 0.5497], ["Ga", 0.4999, 0.3333, 0.5499], ["Ga", 0.6668, 0.6663, 0.5495], ["Ga", 0.8335, 0.0006, 0.5498], ["Ga", 0.6664, 0.1664, 0.5502], ["Ga", 0.833, 0.4997, 0.5501], ["Ga", 0.9995, 0.8342, 0.5502], ["Ga", 0.0, 0.3328, 0.5493], ["N", 0.0, 0.5, 0.536], ["N", 0.1667, 0.8333, 0.536], ["N", 0.0, 0.0, 0.536], ["N", 0.1667, 0.3333, 0.536], ["N", 0.3333, 0.6667, 0.536], ["N", 0.3333, 0.1667, 0.536], ["N", 0.5, 0.5, 0.536], ["N", 0.6667, 0.8333, 0.536], ["N", 0.5, 0.0, 0.536], ["N", 0.6667, 0.3333, 0.536], ["N", 0.8333, 0.6667, 0.536], ["N", 0.8333, 0.1667, 0.536], ["Ga", 0.0, 0.5, 0.4937], ["Ga", 0.1667, 0.8333, 0.4937], ["Ga", 0.0, 0.0, 0.4937], ["Ga", 0.1667, 0.3333, 0.4937], ["Ga", 0.3333, 0.6667, 0.4937], ["Ga", 0.3333, 0.1667, 0.4937], ["Ga", 0.5, 0.5, 0.4937], ["Ga", 0.6667, 0.8333, 0.4937], ["Ga", 0.5, 0.0, 0.4937], ["Ga", 0.6667, 0.3333, 0.4937], ["Ga", 0.8333, 0.6667, 0.4937], ["Ga", 0.8333, 0.1667, 0.4937], ["N", 0.1667, 0.6667, 0.4799], ["N", 0.3333, 1.0, 0.4799], ["N", 0.1667, 0.1667, 0.4799], ["N", 0.3333, 0.5, 0.4799], ["N", 0.5, 0.8333, 0.4799], ["N", 0.5, 0.3333, 0.4799], ["N", 0.6667, 0.6667, 0.4799], ["N", 0.8333, 1.0, 0.4799], ["N", 0.6667, 0.1667, 0.4799], ["N", 0.8333, 0.5, 0.4799], ["N", 0.0, 0.8333, 0.4799], ["N", 1.0, 0.3333, 0.4799], ["Ga", 0.1667, 0.6667, 0.4376], ["Ga", 0.3333, 1.0, 0.4376], ["Ga", 0.1667, 0.1667, 0.4376], ["Ga", 0.3333, 0.5, 0.4376], ["Ga", 0.5, 0.8333, 0.4376], ["Ga", 0.5, 0.3333, 0.4376], ["Ga", 0.6667, 0.6667, 0.4376], ["Ga", 0.8333, 1.0, 0.4376], ["Ga", 0.6667, 0.1667, 0.4376], ["Ga", 0.8333, 0.5, 0.4376], ["Ga", 0.0, 0.8333, 0.4376], ["Ga", 1.0, 0.3333, 0.4376], ["N", 0.0, 0.5, 0.4238], ["N", 0.1667, 0.8333, 0.4238], ["N", 0.0, 0.0, 0.4238], ["N", 0.1667, 0.3333, 0.4238], ["N", 0.3333, 0.6667, 0.4238], ["N", 0.3333, 0.1667, 0.4238], ["N", 0.5, 0.5, 0.4238], ["N", 0.6667, 0.8333, 0.4238], ["N", 0.5, 0.0, 0.4238], ["N", 0.6667, 0.3333, 0.4238], ["N", 0.8333, 0.6667, 0.4238], ["N", 0.8333, 0.1667, 0.4238], ["Ga", 0.0, 0.5, 0.3816], ["Ga", 0.1667, 0.8333, 0.3816], ["Ga", 0.0, 0.0, 0.3816], ["Ga", 0.1667, 0.3333, 0.3816], ["Ga", 0.3333, 0.6667, 0.3816], ["Ga", 0.3333, 0.1667, 0.3816], ["Ga", 0.5, 0.5, 0.3816], ["Ga", 0.6667, 0.8333, 0.3816], ["Ga", 0.5, 0.0, 0.3816], ["Ga", 0.6667, 0.3333, 0.3816], ["Ga", 0.8333, 0.6667, 0.3816], ["Ga", 0.8333, 0.1667, 0.3816], ["N", 0.1667, 0.6667, 0.3677], ["N", 0.3333, 1.0, 0.3677], ["N", 0.1667, 0.1667, 0.3677], ["N", 0.3333, 0.5, 0.3677], ["N", 0.5, 0.8333, 0.3677], ["N", 0.5, 0.3333, 0.3677], ["N", 0.6667, 0.6667, 0.3677], ["N", 0.8333, 1.0, 0.3677], ["N", 0.6667, 0.1667, 0.3677], ["N", 0.8333, 0.5, 0.3677], ["N", 0.0, 0.8333, 0.3677], ["N", 1.0, 0.3333, 0.3677], ["H", 0.3333, 1.0, 0.3457], ["H", 0.1667, 0.1667, 0.3457], ["H", 0.3333, 0.5, 0.3457], ["H", 0.5, 0.8333, 0.3457], ["H", 0.6667, 0.6667, 0.3457], ["H", 0.6667, 0.1667, 0.3457], ["H", 0.8333, 0.5, 0.3457], ["H", 0.0, 0.8333, 0.3457], ["H", 1.0, 0.3333, 0.3457], ["Ga", 0.9961, 0.4961, 0.9982], ["Ga", 0.1658, 0.8296, 0.0013], ["Ga", 0.9997, 0.9971, 0.001], ["Ga", 0.1717, 0.328, 0.9978], ["Ga", 0.3303, 0.6621, 0.0012], ["Ga", 0.3318, 0.1618, 0.9993], ["Ga", 0.4987, 0.4995, 0.9997], ["Ga", 0.6646, 0.8333, 0.0014], ["Ga", 0.5034, 0.0042, 0.9986], ["Ga", 0.6651, 0.3419, 0.9988], ["Ga", 0.8351, 0.6669, 0.0034], ["Ga", 0.8389, 0.1685, 0.0026], ["N", 0.1624, 0.6604, 0.0136], ["N", 0.3354, 0.9968, 0.0134], ["N", 0.1665, 0.1621, 0.0142], ["N", 0.333, 0.4958, 0.014], ["N", 0.4968, 0.8344, 0.0136], ["N", 0.4953, 0.3321, 0.0138], ["N", 0.6653, 0.6664, 0.0141], ["N", 0.8334, 0.9973, 0.015], ["N", 0.6697, 0.1731, 0.0129], ["N", 0.8342, 0.4991, 0.0144], ["N", 0.001, 0.8327, 0.0155], ["N", 0.0077, 0.3358, 0.0128], ["Ga", 0.1655, 0.6652, 0.0558], ["Ga", 0.334, 1.0, 0.0557], ["Ga", 0.1671, 0.1666, 0.0558], ["Ga", 0.3331, 0.4985, 0.0559], ["Ga", 0.4991, 0.834, 0.0559], ["Ga", 0.4991, 0.3332, 0.0557], ["Ga", 0.6658, 0.6663, 0.0563], ["Ga", 0.8337, 0.9993, 0.0566], ["Ga", 0.6665, 0.1679, 0.0555], ["Ga", 0.8335, 0.499, 0.0562], ["Ga", 0.0005, 0.8339, 0.0569], ["Ga", 0.0027, 0.3349, 0.0554], ["N", 0.0, 0.5, 0.0699], ["N", 0.1667, 0.8333, 0.0699], ["N", 0.0, 0.0, 0.0699], ["N", 0.1667, 0.3333, 0.0699], ["N", 0.3333, 0.6667, 0.0699], ["N", 0.3333, 0.1667, 0.0699], ["N", 0.5, 0.5, 0.0699], ["N", 0.6667, 0.8333, 0.0699], ["N", 0.5, 0.0, 0.0699], ["N", 0.6667, 0.3333, 0.0699], ["N", 0.8333, 0.6667, 0.0699], ["N", 0.8333, 0.1667, 0.0699], ["Ga", 0.0, 0.5, 0.1122], ["Ga", 0.1667, 0.8333, 0.1122], ["Ga", 0.0, 0.0, 0.1122], ["Ga", 0.1667, 0.3333, 0.1122], ["Ga", 0.3333, 0.6667, 0.1122], ["Ga", 0.3333, 0.1667, 0.1122], ["Ga", 0.5, 0.5, 0.1122], ["Ga", 0.6667, 0.8333, 0.1122], ["Ga", 0.5, 0.0, 0.1122], ["Ga", 0.6667, 0.3333, 0.1122], ["Ga", 0.8333, 0.6667, 0.1122], ["Ga", 0.8333, 0.1667, 0.1122], ["N", 0.1667, 0.6667, 0.126], ["N", 0.3333, 1.0, 0.126], ["N", 0.1667, 0.1667, 0.126], ["N", 0.3333, 0.5, 0.126], ["N", 0.5, 0.8333, 0.126], ["N", 0.5, 0.3333, 0.126], ["N", 0.6667, 0.6667, 0.126], ["N", 0.8333, 1.0, 0.126], ["N", 0.6667, 0.1667, 0.126], ["N", 0.8333, 0.5, 0.126], ["N", 0.0, 0.8333, 0.126], ["N", 1.0, 0.3333, 0.126], ["Ga", 0.1667, 0.6667, 0.1683], ["Ga", 0.3333, 1.0, 0.1683], ["Ga", 0.1667, 0.1667, 0.1683], ["Ga", 0.3333, 0.5, 0.1683], ["Ga", 0.5, 0.8333, 0.1683], ["Ga", 0.5, 0.3333, 0.1683], ["Ga", 0.6667, 0.6667, 0.1683], ["Ga", 0.8333, 1.0, 0.1683], ["Ga", 0.6667, 0.1667, 0.1683], ["Ga", 0.8333, 0.5, 0.1683], ["Ga", 0.0, 0.8333, 0.1683], ["Ga", 1.0, 0.3333, 0.1683], ["N", 0.0, 0.5, 0.1821], ["N", 0.1667, 0.8333, 0.1821], ["N", 0.0, 0.0, 0.1821], ["N", 0.1667, 0.3333, 0.1821], ["N", 0.3333, 0.6667, 0.1821], ["N", 0.3333, 0.1667, 0.1821], ["N", 0.5, 0.5, 0.1821], ["N", 0.6667, 0.8333, 0.1821], ["N", 0.5, 0.0, 0.1821], ["N", 0.6667, 0.3333, 0.1821], ["N", 0.8333, 0.6667, 0.1821], ["N", 0.8333, 0.1667, 0.1821], ["Ga", 0.0, 0.5, 0.2243], ["Ga", 0.1667, 0.8333, 0.2243], ["Ga", 0.0, 0.0, 0.2243], ["Ga", 0.1667, 0.3333, 0.2243], ["Ga", 0.3333, 0.6667, 0.2243], ["Ga", 0.3333, 0.1667, 0.2243], ["Ga", 0.5, 0.5, 0.2243], ["Ga", 0.6667, 0.8333, 0.2243], ["Ga", 0.5, 0.0, 0.2243], ["Ga", 0.6667, 0.3333, 0.2243], ["Ga", 0.8333, 0.6667, 0.2243], ["Ga", 0.8333, 0.1667, 0.2243], ["N", 0.1667, 0.6667, 0.2382], ["N", 0.3333, 1.0, 0.2382], ["N", 0.1667, 0.1667, 0.2382], ["N", 0.3333, 0.5, 0.2382], ["N", 0.5, 0.8333, 0.2382], ["N", 0.5, 0.3333, 0.2382], ["N", 0.6667, 0.6667, 0.2382], ["N", 0.8333, 1.0, 0.2382], ["N", 0.6667, 0.1667, 0.2382], ["N", 0.8333, 0.5, 0.2382], ["N", 0.0, 0.8333, 0.2382], ["N", 1.0, 0.3333, 0.2382], ["H", 0.3333, 1.0, 0.2602], ["H", 0.1667, 0.1667, 0.2602], ["H", 0.3333, 0.5, 0.2602], ["H", 0.5, 0.8333, 0.2602], ["H", 0.6667, 0.6667, 0.2602], ["H", 0.6667, 0.1667, 0.2602], ["H", 0.8333, 0.5, 0.2602], ["H", 0.0, 0.8333, 0.2602], ["H", 1.0, 0.3333, 0.2602], ["O", 0.8599, 0.6356, 0.7537], ["Ta", 0.7025, 0.0247, 0.9429], ["O", 0.6231, 0.521, 0.8004], ["O", 0.1613, 0.3418, 0.6455], ["O", 0.8343, 0.4707, 0.8053], ["Ta", 0.5804, 0.652, 0.815], ["O", 0.6007, 0.1708, 0.7003], ["O", 0.1465, 0.9847, 0.9157], ["Ta", 0.1483, 0.3645, 0.8794], ["O", 0.3016, 0.4765, 0.9072], ["O", 0.8998, 0.4878, 0.8721], ["O", 0.9915, 0.7275, 0.6989], ["Y", 0.3331, 0.3729, 0.6774], ["O", 0.8092, 0.8527, 0.7528], ["Ta", 0.7893, 0.9781, 0.7764], ["O", 0.717, 0.4588, 0.9117], ["O", 0.7353, 0.2411, 0.8391], ["Ta", 0.7582, 0.8144, 0.8802], ["Ta", 0.0332, 0.6994, 0.8729], ["O", 0.1593, 0.3966, 0.698], ["O", 0.9629, 0.0156, 0.6458], ["O", 0.5237, 0.5102, 0.6459], ["O", 0.4226, 0.7726, 0.9137], ["Ta", 0.6771, 0.6606, 0.6669], ["O", 0.0461, 0.4164, 0.7466], ["O", 0.6964, 0.8206, 0.6438], ["Ta", 0.8981, 0.4048, 0.8358], ["O", 0.9731, 0.2836, 0.8549], ["O", 0.5723, 0.4214, 0.7473], ["O", 0.9251, 0.7773, 0.8669], ["O", 0.86, 0.9758, 0.8614], ["Ta", 0.8773, 0.7663, 0.724], ["O", 0.3686, 0.8252, 0.8378], ["Ta", 0.6885, 0.5776, 0.9358], ["O", 0.837, 0.6756, 0.9633], ["O", 0.8917, 0.1266, 0.7503], ["Y", 0.7552, 0.0993, 0.8706], ["O", 0.6438, 0.3843, 0.9611], ["O", 0.293, 0.0136, 0.6892], ["O", 0.4298, 0.798, 0.7237], ["Ta", 0.0199, 0.8389, 0.9386], ["O", 0.827, 0.8651, 0.6936], ["Ta", 0.4884, 0.166, 0.6667], ["O", 0.9943, 0.6522, 0.9145], ["Y", 0.5324, 0.2117, 0.9287], ["O", 0.1149, 0.7776, 0.6426], ["O", 0.8345, 0.7688, 0.9168], ["O", 0.3862, 0.7101, 0.6432], ["Ta", 0.2372, 0.0638, 0.7214], ["O", 0.7521, 0.9673, 0.9094], ["O", 0.9439, 0.4585, 0.9591], ["O", 0.52, 0.5419, 0.9592], ["O", 0.6247, 0.9377, 0.68], ["O", 0.5208, 0.0498, 0.8897], ["O", 0.0129, 0.9796, 0.9615], ["Ta", 0.0666, 0.6521, 0.673], ["O", 0.813, 0.6466, 0.6457], ["O", 0.3882, 0.1082, 0.748], ["Ta", 0.0871, 0.2722, 0.8112], ["O", 0.3857, 0.2737, 0.9127], ["O", 0.4602, 0.2888, 0.6988], ["O", 0.39, 0.5913, 0.8207], ["O", 0.3369, 0.1388, 0.9601], ["O", 0.4675, 0.011, 0.6455], ["Ta", 0.4228, 0.8653, 0.8791], ["Ta", 0.4181, 0.6153, 0.9314], ["O", 0.2833, 0.7147, 0.7841], ["O", 0.7543, 0.231, 0.9179], ["O", 0.0667, 0.4326, 0.8099], ["O", 0.0331, 0.4055, 0.906], ["O", 0.2043, 0.2999, 0.8427], ["O", 0.2148, 0.5504, 0.8612], ["O", 0.1327, 0.8041, 0.9626], ["Ta", 0.5565, 0.2529, 0.7317], ["O", 0.2238, 0.82, 0.8815], ["Ta", 0.2462, 0.648, 0.8244], ["O", 0.9321, 0.1691, 0.6956], ["Ta", 0.0643, 0.2771, 0.7358], ["O", 0.61, 0.9622, 0.772], ["O", 0.7095, 0.3055, 0.7578], ["Ta", 0.7294, 0.4785, 0.7733], ["O", 0.5465, 0.0431, 0.9581], ["O", 0.5142, 0.6701, 0.7706], ["O", 0.5909, 0.6488, 0.9109], ["O", 0.0424, 0.5022, 0.642], ["Ta", 0.4434, 0.7716, 0.6809], ["Ta", 0.8945, 0.4336, 0.9207], ["O", 0.6352, 0.3024, 0.6452], ["O", 0.0662, 0.9246, 0.7348], ["Ta", 0.0114, 0.3442, 0.6701], ["O", 0.7121, 0.8374, 0.8075], ["O", 0.2025, 0.2106, 0.7159], ["O", 0.5892, 0.8629, 0.8671], ["O", 0.8514, 0.1838, 0.6461], ["O", 0.717, 0.612, 0.7032], ["O", 0.2032, 0.2972, 0.96], ["O", 0.073, 0.651, 0.8344], ["O", 0.9526, 0.4556, 0.6892], ["O", 0.6509, 0.6664, 0.8529], ["O", 0.6494, 0.8553, 0.962], ["Ta", 0.2202, 0.1791, 0.9321], ["Ta", 0.8232, 0.0078, 0.6704], ["O", 0.8557, 0.1432, 0.9636], ["O", 0.9179, 0.1035, 0.8063], ["O", 0.3503, 0.2059, 0.6466], ["O", 0.3194, 0.6248, 0.9628], ["O", 0.111, 0.2068, 0.9017], ["Ta", 0.4492, 0.7858, 0.7624], ["O", 0.4882, 0.6334, 0.6882], ["O", 0.1577, 0.2766, 0.7742], ["O", 0.2396, 0.7058, 0.6874]]}, "definitions": "The barrier for holes is the channel's valence edge less the insulator's, and that for electrons is the insulator's conduction edge less the channel's. By our own rule, the glass's valence edge passes over one filled level for every 20 anions, which in oxides usually puts it 0.2 to 0.7 eV under the highest, and with nitrogen can put it further. Its conduction edge passes over up to as many empty levels that are spread over fewer than ten atoms.", "run_times": ["r²SCAN and HSE06 on the channel's crystal (4 atoms): 11 s on 16 vCPUs (Intel Xeon).", "melt, quench and vibrations of the glass with PET-MAD, 6 runs (102 atoms): 2,096 to 2,597 s each on 4 vCPUs (AMD EPYC).", "r²SCAN relaxation of the glass in the DFT code, 6 runs (102 atoms): 348 to 755 s each on 16 vCPUs (AMD EPYC).", "levels of the glass in the DFT code, once with HSE06 and twice with dielectric-dependent PBE0, 6 runs (102 atoms): 241 to 563 s each on 16 vCPUs (AMD EPYC).", "melt and quench of the insulator on the channel with PET-MAD, 10 runs (279 atoms): 862 to 1,894 s each on 16 vCPUs (AMD EPYC, Intel Xeon).", "r²SCAN relaxation of the stack in the DFT code, 10 runs (369 atoms): 432 to 1,360 s each on 16 vCPUs (AMD EPYC, Intel Xeon)."]}